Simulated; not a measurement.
{"material": "amorphous Al₄₉B₃₉Si₁₂ oxynitride with 35% N", "nominal_atomic_percent": {"Al": 21.05, "B": 16.76, "N": 19.96, "O": 37.07, "Si": 5.16}, "how_its_cells_were_made": "The learned potential PET-MAD-S 1.6 cooled 6 melts of about 99 atoms (starting temperature 3500 to 3800 K) at 97 to 100 K/ps, with its pressure corrected to DFT's, to 45% of their starting temperature, and then to 300 K in a few ps. VASP, in r²SCAN+rVV10 without spin, then relaxed each glass's atoms and volume at 0 K. Springs kept the hot anions from pairing. So fast a quench leaves more disorder than a real glass has, and the composition may really crystallise or unmix.", "cell": "Number 1 of 6. One cell's values scatter about the glass's.", "atoms_in_the_cell": {"Al": 21, "B": 17, "N": 20, "O": 37, "Si": 5}, "structure": {"method": "A learned potential's quench, last relaxed in r²SCAN+rVV10 by our DFT code.", "cubic_cell_side_angstrom": 10.218, "positions_angstrom": {"Al": [[3.73, 8.72, 8.87], [4.49, 5.9, 7.16], [3.38, 0.79, 6.52], [7.16, 4.85, 3.52], [7.15, 8.36, 3.66], [1.81, 3.37, 0.31], [9.0, 4.32, 1.01], [8.2, 2.18, 5.53], [0.83, 9.44, 0.22], [9.64, 1.6, 1.63], [6.13, 0.54, 5.59], [4.26, 9.1, 3.58], [5.62, 4.84, 0.62], [1.48, 6.3, 3.85], [5.12, 1.71, 3.68], [9.34, 7.66, 8.55], [7.66, 0.12, 0.61], [3.2, 1.09, 9.54], [4.81, 8.23, 6.15], [2.42, 0.86, 2.43], [4.9, 6.21, 3.77]], "B": [[6.88, 4.08, 8.2], [6.92, 1.47, 8.32], [7.97, 1.19, 3.11], [3.38, 4.91, 2.49], [6.93, 6.44, 9.56], [1.44, 2.47, 7.67], [5.19, 2.68, 9.56], [6.28, 4.4, 5.63], [0.08, 4.15, 4.84], [8.62, 4.54, 6.34], [3.4, 3.89, 8.68], [1.08, 3.87, 2.59], [0.0, 6.96, 1.22], [9.32, 3.52, 8.46], [0.47, 6.13, 6.44], [6.77, 2.8, 1.87], [1.65, 8.39, 2.62]], "N": [[7.67, 4.12, 5.27], [0.77, 4.61, 3.73], [9.89, 5.04, 5.93], [0.28, 7.66, 10.09], [2.44, 2.73, 8.76], [0.84, 7.25, 2.36], [7.71, 1.69, 1.71], [8.27, 4.13, 7.64], [7.06, 1.39, 4.19], [6.39, 2.78, 8.73], [0.24, 3.25, 1.63], [1.29, 6.92, 5.61], [7.03, 9.0, 1.79], [2.57, 8.34, 3.73], [7.26, 4.19, 1.76], [4.59, 1.46, 5.39], [4.39, 3.94, 9.76], [5.72, 9.06, 4.81], [1.75, 1.66, 6.55], [0.77, 9.67, 5.26]], "O": [[1.6, 1.53, 3.8], [4.63, 5.17, 2.05], [0.17, 2.99, 7.82], [4.52, 6.62, 5.5], [1.44, 5.08, 9.98], [9.27, 6.0, 1.23], [7.25, 0.47, 9.15], [7.09, 1.33, 6.9], [6.79, 6.56, 3.63], [4.8, 1.52, 10.09], [4.09, 0.45, 2.82], [9.29, 0.82, 3.19], [2.71, 7.24, 8.86], [6.7, 5.11, 9.26], [0.31, 6.41, 7.88], [9.3, 8.8, 7.3], [8.45, 8.67, 4.78], [2.25, 1.66, 0.89], [3.14, 5.66, 3.59], [7.73, 7.29, 8.98], [4.91, 7.58, 7.77], [2.21, 9.79, 9.46], [9.59, 0.22, 0.47], [9.08, 3.4, 9.77], [3.21, 9.07, 6.14], [9.91, 2.81, 4.98], [6.12, 6.67, 0.47], [4.05, 0.17, 8.05], [4.83, 7.73, 2.56], [5.5, 2.67, 2.3], [1.59, 9.55, 1.86], [2.43, 4.04, 2.0], [5.55, 4.54, 4.46], [4.69, 8.8, 0.13], [3.28, 4.8, 7.68], [5.91, 4.71, 6.93], [9.31, 0.85, 5.92]], "Si": [[1.39, 6.49, 9.24], [1.91, 8.48, 5.3], [9.42, 9.4, 5.82], [5.68, 8.17, 1.19], [0.72, 1.25, 5.2]]}}, "density": {"method": "The volume that VASP's r²SCAN+rVV10 gave after the learned potential's quench.", "known_error": "It was 4% from the measured density (root mean square) in 45 oxide glasses and dense films.", "g_per_cm3": 2.74}, "thermal_conductivity": {"method": "Calculated by the harmonic theory of Allen and Feldman, in r²SCAN+rVV10 without spin, by our plane-wave PAW DFT code. That relaxed the cell's atoms again at its volume, to 0.003 eV/Å, and found its force constants by perturbation theory, at 500 eV and Γ. They were interpolated to 4×4×4 wavevectors, with the long-ranged forces of the Born charges. A mode's diffusivity sums its couplings to the others by the heat flux, and we gave that sum's delta function a Gaussian's standard deviation of 1.8 meV, which is four spacings of the lower half of the modes. The modes have Bose–Einstein statistics, and the structure is frozen at every temperature. Anharmonicity, the long free paths of sound waves, any electrons' heat and a film's interfaces are left out.", "known_error": "It usually reads low, and it failed its check on films. For about 55 bulk oxide glasses at room temperature, it gave a median 0.8 of the measured value, and 0.65 to 1.1 for eight in ten. About a quarter of those were measured as diffusivities, which we multiplied by our own heat capacities. For 19 oxide and nitride films the median was 0.8 too, but that range was 0.5 to 1.6, and it predicted the changes between one laboratory's films no better than assuming none. In–Zn and In–Ga–Zn oxides read 0.45 to 0.75, and no oxide of Hf or Zr could be checked. Other temperatures are nearly unchecked, and the cold values can be much lower still, as Si₃N₄'s was at 100 K.", "cautions": ["Some of these results are doubtful; see the notes after them."], "at_300_k_w_per_m_k": 1.17, "along_x_y_and_z_at_300_k_w_per_m_k": [1.12, 1.19, 1.2], "by_temperature_w_per_m_k": {"100 K": 0.465, "150 K": 0.723, "200 K": 0.918, "250 K": 1.06, "300 K": 1.17, "400 K": 1.32, "500 K": 1.4, "600 K": 1.46}, "notes_on_the_results": {"cautions": ["In this cell, halving or doubling the Gaussian changes the value at 100 K by 11%."]}}, "dielectric_response": {"method": "Perturbation theory in r²SCAN+rVV10 by our DFT code, on a shifted 2×2×2 mesh, with the ions' part from the harmonic modes at Γ. One soft mode can dominate that part in a cell.", "known_error": "These weren't themselves checked against measurements. In 356 oxide cells both constants were a median 2% above those of a method in VASP, whose static constant erred by about 25% against measured oxides. That one was 1.6 to 1.8 times too high for five of nine films with much La or Zr, and only 0.4 to 0.6 of the four highest measured constants, those of Nb₂O₅, SrTa₂O₆, LaLuO₃ and a bismuth borate.", "electronic_dielectric_constant": 3.11, "static_dielectric_constant": 7.08, "mean_born_charges_e": {"Al": 2.79, "B": 2.14, "N": -2.12, "O": -1.86, "Si": 3.29}}, "run_times": ["r²SCAN+rVV10 relaxation, perturbation theory with a field and Allen–Feldman sums in our DFT code (100 atoms): 353 s on 16 vCPUs (AMD EPYC)."]}